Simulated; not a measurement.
{"formula": "C13H9N5O2", "space_group": "P-1", "property": "Bader charges", "method": {"name": "r²SCAN+rVV10, with Bader's analysis of the density", "program": "our DFT code", "known_error": "In our tests on over 100 crystals, our DFT code's and VASP's mean charges of an element differed by 0.01 e in the median, and by about 0.3 e at most, in perchlorates, where our DFT code's match a calculation with all the electrons."}, "notes": ["Sites are numbered by element in the order of the structure's list, and are given only where an element's atoms differ by 0.05 e or more.", "A Bader charge is not an oxidation state: in a salt it's usually smaller, and in an alloy it also counts how the atoms share the space.", "Our own script averages the atoms' charges, and gives any maximum of the density on a bond between two like atoms of a non-metal or metalloid to those atoms.", "The remaining notes are on the crystal's structure and ground state.", "In a crystal of molecules, the gap in r²SCAN+rVV10 was typically 35 to 45% narrower than by G₀W₀ in our tests."], "values": {"mean_charges_e": {"C": 0.2, "H": 0.1, "O": -0.49, "N": -0.51}, "charges_of_unlike_sites_e": {"C1": 0.01, "C2": 0.24, "C3": 0.03, "C4": 0.04, "C5": 0.34, "C6": 0.41, "C7": 0.56, "C8": 0.03, "C9": -0.03, "C10": -0.03, "C11": 0.46, "C12": 0.57, "C13": -0.02, "H1": 0.1, "H2": 0.15, "H3": 0.07, "H4": 0.12, "H5": 0.09, "H6": 0.12, "H7": 0.08, "H8": 0.11, "H9": 0.09, "N1": 0.36, "N2": -1.29, "N3": -0.93, "N4": -0.62, "N5": -0.09}, "mean_basin_volumes_Å3": {"C": 10.1, "H": 5.9, "O": 16.2, "N": 11.7}}, "structure": {"cell": {"a": 6.396, "b": 6.308, "c": 13.974, "alpha": 96.93, "beta": 91.27, "gamma": 98.9}, "sites": [["C", "2i", 0.0169, 0.2052, 0.4154], ["C", "2i", 0.0282, 0.2412, 0.2474], ["C", "2i", 0.1246, 0.1959, 0.3306], ["C", "2i", 0.173, 0.7019, 0.7537], ["C", "2i", 0.1853, 0.7387, 0.5849], ["C", "2i", 0.2245, 0.7287, 0.4074], ["C", "2i", 0.235, 0.724, 0.1055], ["C", "2i", 0.2797, 0.6897, 0.6688], ["C", "2i", 0.3872, 0.223, 0.8928], ["C", "2i", 0.388, 0.2259, 0.7937], ["C", "2i", 0.4036, 0.7458, 0.354], ["C", "2i", 0.4173, 0.7477, 0.2502], ["C", "2i", 0.4208, 0.7508, 0.0554], ["H", "2i", 0.0913, 0.1689, 0.4805], ["H", "2i", 0.059, 0.7099, 0.3864], ["H", "2i", 0.0826, 0.702, 0.067], ["H", "2i", 0.2436, 0.6653, 0.8195], ["H", "2i", 0.2401, 0.1993, 0.93], ["H", "2i", 0.2801, 0.1499, 0.3292], ["H", "2i", 0.2417, 0.2071, 0.7506], ["H", "2i", 0.4341, 0.6412, 0.6674], ["H", "2i", 0.4161, 0.7529, 0.9781], ["O", "2i", 0.0403, 0.2155, 0.0822], ["O", "2i", 0.3351, 0.2351, 0.1649], ["N", "2i", 0.1428, 0.2298, 0.1587], ["N", "2i", 0.2306, 0.7237, 0.2007], ["N", "2i", 0.2978, 0.7354, 0.4993], ["N", "2i", 0.4247, 0.2377, 0.5839], ["N", "2i", 0.4877, 0.2441, 0.4966]], "relaxed_in": "r²SCAN+rVV10", "starting_structure": "a measured one from the Crystallography Open Database"}, "ground_state": {"method": "r²SCAN+rVV10", "program": "our DFT code", "energy_above_hull_meV_per_atom": 373, "magnetic_order": "none"}, "notes_on_the_results": {"notes": ["The remaining notes are on the crystal's structure and ground state.", "Its volume ends 6% smaller than in the measured structure from which it began. The calculation leaves out thermal and zero-point expansion."]}, "run_times": {"this_property": ["Our DFT code, r²SCAN+rVV10 single point with Bader charges (58 atoms, 72 k-points): 36 s on 16 vCPUs (AMD EPYC)."]}}